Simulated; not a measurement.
{"formula": "TmCrO3", "space_group": "Pnma", "property": "orbital make-up of the electronic states", "method": {"name": "r²SCAN+U (U = 1 eV on Cr), with Löwdin's projections of the states", "program": "our DFT code", "known_error": "In our tests on eleven compounds of Cr to Ni, VASP's U, which acts on other orbitals than our DFT code's, gave the d states 1 to 9 points more of the valence edge, in one made the lowest empty state another band's, and moved the d states' centre up by up to 0.4 eV and the anion's p down by up to 0.6 in the five where those were compared, while another choice of orbitals often changes a share by 10 to 60% of itself."}, "notes": ["Our DFT code projects the states on free atoms' orbitals, made orthogonal by Löwdin's method, and our own script averages over energy, so counts and shares are approximate.", "A shell's centre is the mean energy of the middle 80% of its filled states, over all its element's atoms, and its marks are the means around their 10% and 90% points. Its count includes its share of the bonds, so a formally empty shell has one too.", "What a shell has below the lowest energy that is counted, as in the 2s bands of N, O and F, is left out, so its count can be short.", "Energies are from the valence-band top, and states are counted down to −12 eV. A shell may have gaps between its marks, so its centre is a mean and needn't be a level. Weight in a distant band can pull a mark far out, and the centre too.", "The U lowers the filled states of the shell that it acts on and raises the empty ones, so these figures depend on its size.", "The shares of the highest filled and the lowest empty state are means over any states that are degenerate with them. Those within 0.3 eV can differ, since a flatter band nearby can outweigh that state.", "The rest of the states lies in shells that aren't named, such as most elements' outer s, or in no orbital, as between the atoms. Most metals' empty p shells aren't projected on, so their neighbours' counts and shares take in part of that weight.", "The d shell of Tm is wide enough to take in part of the neighbours' states, so its weight in the filled states can be too high.", "The remaining notes are on the crystal's structure and ground state.", "Tm is calculated as trivalent, with its 4f electrons held in the core, so their moment and levels are left out. Its PAW file is pslibrary's, regenerated with an added f projector that was set by agreement with VASP.", "Tm's empty 4f level may really lie below the conduction band, and narrow the gap.", "In our tests on oxides, the gap in r²SCAN with a U missed measured ones by 0.5 eV on average, and was about as often too wide as too narrow.", "r²SCAN+U can choose the wrong magnetic order, or give one to a crystal that really has none."], "caution": "The crystal's structure or ground state is in some doubt; see the notes after the results.", "structure": {"cell": {"a": 5.503, "b": 7.476, "c": 5.169}, "sites": [["Tm", "4c", 0.072, 0.25, 0.4791], ["Cr", "4a", 0, 0, 0], ["O", "4c", 0.4578, 0.25, 0.6168], ["O", "8d", 0.1955, 0.5589, 0.6896]], "relaxed_in": "r²SCAN+U (U = 1 eV on Cr)", "starting_structure": "a calculated one from the Materials Project"}, "values": {"filled_shells": {"Tm 5d": {"electrons_per_atom": 1.2, "centre_eV": -3.9, "lower_mark_eV": -5.6, "upper_mark_eV": -1.8}, "Cr 3d": {"electrons_per_atom": 4.1, "centre_eV": -2.29, "lower_mark_eV": -5.1, "upper_mark_eV": -0.2}, "O 2p": {"electrons_per_atom": 5.0, "centre_eV": -3.34, "lower_mark_eV": -5.3, "upper_mark_eV": -1.4}}, "shares_within_0.3_eV_of_the_valence_band_top_percent": {"Cr 3d": 57, "O 2p": 38, "Tm 5d": 2, "the rest": 3}, "shares_within_0.3_eV_of_the_conduction_band_bottom_percent": {"Cr 3d": 81, "O 2p": 8, "Tm 5d": 3, "the rest": 9}, "shares_of_the_highest_filled_state_percent": {"Cr 3d": 55, "O 2p": 41, "Tm 5d": 2, "the rest": 2}, "shares_of_the_lowest_empty_state_percent": {"Cr 3d": 82, "O 2p": 5, "Tm 5d": 5, "the rest": 8}}, "ground_state": {"method": "r²SCAN+U", "program": "our DFT code", "energy_above_hull_meV_per_atom": 0, "magnetic_order_without_4f_moments": "antiferromagnetic"}, "notes_on_the_results": {"notes": ["The remaining notes are on the crystal's structure and ground state.", "Learned potentials relaxed some other structures of this formula and put them higher, and DFT didn't calculate them, so one may still be lower."]}, "run_times": {"this_property": ["Our DFT code, r²SCAN+U single point with density of states (20 atoms, 100 k-points, 880-point k-mesh for the density of states, spin-polarised): 93 s on 16 vCPUs (AMD EPYC)."]}}